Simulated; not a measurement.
{"formula": "C14H9BrN2", "space_group": "P2_1", "property": "refractive index and optical absorption", "method": {"name": "r²SCAN+rVV10 by independent particles, moved to HSE06's gap, without excitons, local fields, phonons or spin–orbit coupling", "program": "dft", "known_error": "In our tests on three crystals of molecules or rare-gas atoms the refractive index was 6 to 9% too high, partly because their relaxed cells are denser than the measured ones."}, "notes": ["Local fields, which are strong in a molecule or a molecular ion, would lower the index most along its bonds, and can halve the birefringence.", "The onsets rest on HSE06's gap, which is too narrow in such crystals, and leave out excitons, which lower a real edge and so take back much of that error, or reverse it. In our two tests, that gap lay 0.3 and 0.4 eV above the measured edge of absorption.", "Coordinates of k are in the reciprocal axes of the conventional cell.", "The remaining notes are on the crystal's structure and ground state.", "In a crystal of molecules, the gap in r²SCAN+rVV10 was typically 35 to 45% narrower than by G₀W₀ in our tests."], "values": {"refractive_index_at_long_wavelengths": 1.98, "electronic_permittivity": 3.91, "refractive_index_at_589_nm": 2.11, "refractive_index_at_589_nm_by_polarisation": {"at 32° from c": 2.01, "at 48° from a": 2.13, "along b": 2.18}, "birefringence_at_long_wavelengths": 0.086, "birefringence_at_589_nm": 0.172, "abbe_number": 8.2, "onset_of_direct_absorption_at_1_per_μm_eV": 3.3, "onset_above_band_gap_eV": 0.05, "onset_of_direct_absorption_at_10_per_μm_eV": 3.31, "direct_absorption_at_589_nm_per_μm": 0, "efficiency_of_an_ideal_solar_cell_0.5_μm_thick_by_direct_absorption_percent": 2.2}, "structure": {"cell": {"a": 9.373, "b": 4.894, "c": 12.175, "beta": 105.65}, "sites": [["C", "2a", 0.0299, 0, 0.3806], ["C", "2a", 0.0422, 0.2519, 0.8224], ["C", "2a", 0.0864, 0.1164, 0.9284], ["C", "2a", 0.1007, 0.0722, 0.2944], ["C", "2a", 0.1104, 0.1791, 0.7353], ["C", "2a", 0.1933, 0.9176, 0.9472], ["C", "2a", 0.216, 0.2855, 0.3137], ["C", "2a", 0.2192, 0.9723, 0.7549], ["C", "2a", 0.2569, 0.4379, 0.415], ["C", "2a", 0.2587, 0.8477, 0.8597], ["C", "2a", 0.2876, 0.3397, 0.2288], ["C", "2a", 0.3654, 0.6387, 0.4299], ["C", "2a", 0.395, 0.541, 0.244], ["C", "2a", 0.4346, 0.692, 0.3445], ["H", "2a", 0.0353, 0.1699, 0.9954], ["H", "2a", 0.0593, 0.1021, 0.463], ["H", "2a", 0.2045, 0.4022, 0.483], ["H", "2a", 0.2263, 0.8135, 0.0288], ["H", "2a", 0.2579, 0.2213, 0.1509], ["H", "2a", 0.27, 0.9199, 0.6877], ["H", "2a", 0.396, 0.7559, 0.5084], ["H", "2a", 0.4492, 0.5785, 0.1771], ["H", "2a", 0.4818, 0.3503, 0.6442], ["N", "2a", 0.0632, 0.9479, 0.1943], ["N", "2a", 0.0723, 0.3106, 0.6333], ["Br", "2a", 0.406, 0.5714, 0.8921]], "relaxed_in": "r²SCAN+rVV10", "starting_structure": "a measured one from the Crystallography Open Database"}, "ground_state": {"method": "r²SCAN+rVV10", "program": "dft", "energy_above_hull_meV_per_atom": 266, "magnetic_order": "none"}, "notes_on_the_results": {"notes": ["Every transition is moved up by 0.67 eV, which makes the least direct gap 3.30 eV, as in HSE06. The band gap in HSE06 is 3.24 eV, and without phonons nothing is absorbed between the two.", "The transition across r²SCAN+rVV10's least direct gap, at a point near k = (0, 0.27, 0), is weak: its Kane energy 2|p|²/m is 0.70 eV, as a mean over polarisations. The first transition at that point whose mean Kane energy is 1 eV or more lies 0.13 eV higher. But absorption is strong just above that gap, so the transition across the least direct gap doesn't describe the edge.", "Some polarisation reaches 1 per μm at 3.30 eV, and at 3.39 eV all of them do, a spread of 0.09 eV. The first polarisation lies at 47° from a and the last at 32° from c, 89° apart.", "Up to 10 eV, the mean ε₂, smoothed by 0.1 eV, has 6 peaks, of which the lowest in energy and the most prominent are 7.6 at 3.5 eV, 6.8 at 4.4 eV, 3.1 at 5.3 eV and 2.1 at 9.3 eV.", "The remaining notes are on the crystal's structure and ground state.", "Its volume ends 6% smaller than in the measured structure from which it began. The calculation leaves out thermal and zero-point expansion."]}, "run_times": {"this_property": ["HSE06 single point with band energies (52 atoms, 18 k-points, bands at 9 k-points): 50 s on 16 vCPUs (AMD EPYC).", "r²SCAN+rVV10 single point with independent-particle optics (52 atoms, 36 k-points, 18-point k-mesh for the optics, 211 bands, k·p interpolation between the k-points): 37 s on 16 vCPUs (AMD EPYC).", "r²SCAN+rVV10 single point with independent-particle optics (52 atoms, 36 k-points, 1 k-point for the optics, 74 empty bands): 36 s on 16 vCPUs (AMD EPYC).", "Together these used 33 vCPU-minutes."]}}